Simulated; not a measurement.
{"formula": "La2Pd6Ge3", "space_group": "P-62m", "property": "Bader charges", "method": {"name": "r²SCAN, with Bader's analysis of the density", "program": "our DFT code", "known_error": "In our tests on over 100 crystals, our DFT code's and VASP's mean charges of an element differed by 0.01 e in the median, and by about 0.3 e at most, in perchlorates, where our DFT code's match a calculation with all the electrons."}, "notes": ["Sites are numbered by element in the order of the structure's list, and are given only where an element's atoms differ by 0.05 e or more.", "A Bader charge is not an oxidation state: in a salt it's usually smaller, and in an alloy it also counts how the atoms share the space.", "Our own script averages the atoms' charges, and gives any maximum of the density on a bond between two like atoms of a non-metal or metalloid to those atoms.", "Electrons between the atoms, as in an electride, count as an atom's unless the density has a maximum there."], "values": {"mean_charges_e": {"La": 1.63, "Pd": -0.52, "Ge": -0.05}, "charges_of_unlike_sites_e": {"Pd1": -0.47, "Pd2": -0.57}, "mean_basin_volumes_Å3": {"La": 21.1, "Pd": 19.9, "Ge": 17.1}}, "structure": {"cell": {"a": 7.452, "c": 4.436}, "sites": [["La", "2c", "1/3", "2/3", 0], ["Pd", "3f", 0.2099, 0, 0], ["Pd", "3g", 0.6994, 0, 0.5], ["Ge", "3g", 0.3645, 0, 0.5]], "relaxed_in": "r²SCAN", "starting_structure": "a calculated one from the Alexandria database"}, "ground_state": {"method": "r²SCAN", "program": "our DFT code", "energy_above_hull_meV_per_atom": 46, "magnetic_order": "none"}, "run_times": {"this_property": ["Our DFT code, r²SCAN single point with Bader charges (11 atoms, 539 k-points): 70 s on 4 vCPUs (Intel Xeon)."]}}